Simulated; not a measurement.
{"formula": "Nb3Mo2Pd", "space_group": "P4/mmm", "property": "orbital make-up of the electronic states", "method": {"name": "r²SCAN, with Löwdin's projections of the states", "program": "our DFT code", "known_error": "In our tests on 61 crystals, our DFT code and VASP agreed within 0.05 eV on a centre and 1 point on a share nine times in ten, but another choice of orbitals often changes a share by 10 to 60% of itself, and typically moves a centre by 0.1 eV, or by 0.3 for an early metal's d and 0.7 for a metal's p."}, "notes": ["Our DFT code projects the states on free atoms' orbitals, made orthogonal by Löwdin's method, and our own script averages over energy, so counts and shares are approximate.", "A shell's centre is the mean energy of the middle 80% of its filled states, over all its element's atoms, and its marks are the means around their 10% and 90% points. Its count includes its share of the bonds, so a formally empty shell has one too.", "Energies are from the Fermi level, and states are counted down to −12 eV, or −17 for Nb 4d and Mo 4d. A shell may have gaps between its marks, so its centre is a mean and needn't be a level. Weight in a distant band can pull a mark far out, and the centre too.", "Densities of states are of both spins, and are converged to about 5%, except beside narrow peaks and in dips. Those at the Fermi level are averaged over about 0.1 eV, so beside a steep edge they take in its tail.", "The rest of the states lies in shells that aren't named, such as most elements' outer s, or in no orbital, as between the atoms. Most metals' empty p shells aren't projected on, so their neighbours' counts and shares take in part of that weight."], "structure": {"cell": {"a": 3.249, "c": 9.507}, "sites": [["Nb", "1a", 0, 0, 0], ["Nb", "2g", 0, 0, 0.3259], ["Mo", "2h", 0.5, 0.5, 0.1713], ["Pd", "1d", 0.5, 0.5, 0.5]], "relaxed_in": "r²SCAN", "starting_structure": "a calculated one from the Alexandria database"}, "values": {"filled_shells": {"Nb 4d": {"electrons_per_atom": 4.1, "centre_eV": -2.43, "lower_mark_eV": -4.5, "upper_mark_eV": -0.6}, "Mo 4d": {"electrons_per_atom": 5.3, "centre_eV": -2.22, "lower_mark_eV": -4.0, "upper_mark_eV": -0.7}, "Pd 4d": {"electrons_per_atom": 9.1, "centre_eV": -4.0, "lower_mark_eV": -5.0, "upper_mark_eV": -1.9}}, "states_at_the_fermi_level_per_eV_per_atom": 0.89, "mean_states_per_eV_per_atom_in_ranges_from_the_fermi_level": {"−1.5 to 0 eV": 0.91, "−0.3 to 0 eV": 0.68, "0 to 0.3 eV": 0.9, "0 to 1.5 eV": 0.77}, "shares_at_the_fermi_level_percent": {"Nb 4d": 59, "Mo 4d": 18, "Pd 4d": 11, "the rest": 12}, "states_at_the_fermi_level_per_eV_per_atom_of_its_element": {"Nb 4d": 1.06, "Mo 4d": 0.48, "Pd 4d": 0.59}}, "ground_state": {"method": "r²SCAN", "program": "our DFT code", "energy_above_hull_meV_per_atom": 66, "magnetic_order": "none"}, "notes_on_the_results": {"notes": ["Within 1.5 eV of the Fermi level the density of states, per eV and atom and averaged over about 0.1 eV, is highest (1.31) at the lower end of that range. Within 1.5 eV of the Fermi level it is lowest (0.50) at +1.00 eV."]}, "run_times": {"this_property": ["Our DFT code, r²SCAN single point with density of states (6 atoms, 484 k-points, 2,800-point k-mesh for the density of states): 28 s on 4 vCPUs (AMD EPYC)."]}}